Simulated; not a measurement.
{"formula": "CuNiPt2O6", "space_group": "Cmmm", "property": "magnetic ground state among collinear orders", "method": {"name": "r²SCAN+U (U = 3 eV on Cu and 2.4 eV on Ni)", "program": "dft", "known_error": "It can choose the wrong order, or give one to a crystal that really has none, and on three antiferromagnets of divalent Cu in our tests, r²SCAN with a U made the strongest coupling 1.3 to 1.9 times the measured one. Its competing phases and elements may have used any of our builds. Put on one zero, their energies agreed within 0.13 meV per atom in nine of ten, but about one magnetic run in fifty ended in another state."}, "notes": ["The moments are spins alone, and a site's is that within a sphere whose radius is about 0.4 of its atom's shortest bond.", "The values with spin–orbit coupling rest on a further run, with no atom moved and the spins started along c. All the others leave it out.", "In our tests on ten oxides and oxychlorides of divalent Cu, the gap in r²SCAN with a U missed measured ones by 0.4 eV on average, and was from 1.0 too narrow to 0.4 too wide.", "Where Cu is beyond divalent, the gap and the moments can be false: r²SCAN with a U gave both to LaCuO₃, whose films are paramagnetic metals (Wang et al., arXiv:2504.07369, 2025)."], "caution": "Some of these results are doubtful; see the notes after them.", "values": {"magnetic_order": "antiferromagnetic", "kind_of_order_is_decided_in_this_method": true, "net_moment_μB_per_formula_unit": 0.0, "site_moments_μB": {"Cu": [0.69, -0.69]}, "with_spin_orbit": {"sizes_of_spin_moments_μB": {"Cu": 0.69}}, "without_it_on_the_same_k_points": {"sizes_of_spin_moments_μB": {"Cu": 0.69}}, "list_of_orders": [{"order": "the ground state's order (spins opposed in all of the Cu–Cu pairs at 3.11 Å and all at 5.98 Å)", "energy_meV_per_magnetic_atom": -21}, {"order": "spins opposed in all of the Cu–Cu pairs at 3.11 Å and half at 5.98 Å", "energy_meV_per_magnetic_atom": -17.4}, {"order": "spins opposed in half of the Cu–Cu pairs at 3.11 Å and all at 5.98 Å", "energy_meV_per_magnetic_atom": -14.2}, {"order": "spins opposed in all of the Cu–Cu pairs at 3.11 Å and none at 5.98 Å", "energy_meV_per_magnetic_atom": -13.4}, {"order": "parallel spins", "energy_meV_per_magnetic_atom": 0}]}, "structure": {"cell": {"a": 6.958, "b": 9.726, "c": 3.115}, "sites": [["Cu", "2a", 0, 0, 0], ["Ni", "2b", 0.5, 0, 0], ["Pt", "4f", 0.25, 0.25, 0.5], ["O", "4j", 0, 0.1416, 0.5], ["O", "8p", 0.1939, 0.3732, 0]], "relaxed_in": "r²SCAN+U (U = 3 eV on Cu and 2.4 eV on Ni)", "starting_structure": "a calculated one from the Open Quantum Materials Database"}, "ground_state": {"method": "r²SCAN+U", "program": "dft", "energy_above_hull_meV_per_atom": 33}, "notes_on_the_results": {"notes": ["By their coarse meshes of k-points, the list's energies can be several meV off.", "Spins are opposed in all of the Cu–Cu pairs at 3.11 Å.", "This is the lowest state found from 14 collinear starts. The list's distances and energies, per Cu, are from rougher runs with fewer k-points, on the structure relaxed from parallel spins. With the two compared states relaxed and with the full k-points, this state lies 22 meV per Cu below parallel spins. The list leaves out further states, from −7.9 up.", "The electrons with a U may settle in several states, and this is the lowest that a search found in this cell."]}}